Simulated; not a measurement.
{"formula": "Mg2Ga", "space_group": "P-62m", "property": "electric field gradients and quadrupole couplings", "method": {"name": "r²SCAN", "program": "dft", "known_error": "In our tests on 74 crystals, 83 quadrupole couplings of various elements lay typically 10% from the measured ones, and within 25% four times in five, though small ones can be far off."}, "notes": ["The gradients are for atoms at rest. Vzz is the tensor's principal value of largest size. A coupling is the size of eQVzz/h, for the isotope's tabulated quadrupole moment Q (Stone, IAEA, INDC(NDS)-0833, 2021). A site's number counts its element's sites in the structure's order."], "caution": "Some of these results are doubtful; see the notes after them.", "structure": {"cell": {"a": 7.707, "c": 3.45}, "sites": [["Mg", "3f", 0.3823, 0, 0], ["Mg", "3g", 0.7229, 0, 0.5], ["Ga", "1a", 0, 0, 0], ["Ga", "2d", "1/3", "2/3", 0.5]], "relaxed_in": "r²SCAN", "starting_structure": "a calculated one from the Alexandria database"}, "values": {"sites": {"Mg1": {"Vzz_1e21_V_per_m2": -0.17, "asymmetry": 0.5, "isotope": "25Mg", "quadrupole_coupling_size_MHz": 0.794, "highest_NQR_line_MHz": 0.228}, "Mg2": {"Vzz_1e21_V_per_m2": 0.63, "asymmetry": 0.28, "isotope": "25Mg", "quadrupole_coupling_size_MHz": 3.03, "highest_NQR_line_MHz": 0.896}, "Ga1": {"Vzz_1e21_V_per_m2": 6.6, "asymmetry": 0.0, "Vzz_axis": "along c", "isotope": "69Ga", "quadrupole_coupling_size_MHz": 27.3, "highest_NQR_line_MHz": 13.6}, "Ga2": {"Vzz_1e21_V_per_m2": 8.84, "asymmetry": 0.0, "Vzz_axis": "along c", "isotope": "69Ga", "quadrupole_coupling_size_MHz": 36.5, "highest_NQR_line_MHz": 18.3}}}, "ground_state": {"method": "r²SCAN", "program": "dft", "energy_above_hull_meV_per_atom": 0, "magnetic_order": "none"}, "notes_on_the_results": {"notes": ["By Löwdin's projections, Ga1's p orbital along the axis of Vzz holds 1.01 electrons, and the two across it 1.38 each on average; Ga2's p orbital along the axis of Vzz holds 0.91 electrons, and the two across it 1.32 each on average. These counts move charge from anions to cations, so they compare only between sites with like neighbours, and to about 0.03 electron. In our tests such counts followed large changes of a gradient, but not always those of about 10%.", "At Mg1 and Mg2, a coarser mesh of k-points may change the gradient by up to a quarter, or by 0.04 × 10²¹ V/m² where it is small."]}, "run_times": {"this_property": ["r²SCAN single point with electric field gradients (9 atoms, 2,904 k-points): 19 s on 16 vCPUs (AMD EPYC).", "r²SCAN single point with electric field gradients (9 atoms, 1,458 k-points): 39 s on 4 vCPUs (AMD EPYC).", "r²SCAN single point (9 atoms, 686 k-points): 30 s on 4 vCPUs (AMD EPYC).", "Together these used 9.7 vCPU-minutes."]}}